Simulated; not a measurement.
{"formula": "RaPd2S4", "space_group": "P2_1/m", "property": "band gap", "method": {"name": "HSE06, without phonons or spin–orbit coupling, but for the values that name the coupling", "program": "dft", "known_error": "In our tests on nine compounds of Pd, Pt or Ir without moments, none an oxide, fluoride or chloride, HSE06 missed the measured gap by 0.3 eV on average, either way."}, "notes": ["HSE06's band edges were sought on its k-mesh, at points where the ground state's bands lie at or near their edges, and where its own levels pointed to a narrower gap. So a place that symmetry doesn't fix is usually taken from those bands, and is only rough.", "The change that spin–orbit coupling makes to the gap is from HSE06 made self-consistent with it.", "Coordinates of k are in the reciprocal axes of the conventional cell.", "The remaining notes are on the crystal's structure and ground state.", "Nearly all the compounds of Ra from which the hull is built are copies of like elements' compounds, so a missing competing phase is likelier than usual."], "structure": {"cell": {"a": 6.855, "b": 6.868, "c": 7.383, "beta": 110.81}, "sites": [["Ra", "2e", 0.2784, 0.25, 0.4906], ["Pd", "2a", 0, 0, 0], ["Pd", "2e", 0.5149, 0.25, 0.0106], ["S", "2e", 0.0211, 0.25, 0.7905], ["S", "2e", 0.7907, 0.25, 0.5146], ["S", "4f", 0.3655, 0.4966, 0.1362]], "relaxed_in": "r²SCAN", "starting_structure": "a guess, made by putting other elements into another crystal's structure, with its cell estimated from like compounds, by learned potentials and a fit to DFT's volumes"}, "values": {"band_gap_eV": 1.82, "gap_type": "indirect", "valence_top_at": "zone-boundary point k = (0.5, 0, 0)", "conduction_bottom_at": "zone-boundary point k = (0.5, 0, −0.5)", "least_direct_gap_eV": 2.07, "least_direct_gap_at": "near k = (0.44, 0, −0.33)", "band_gap_with_spin_orbit_eV": 1.83, "least_direct_gap_with_spin_orbit_eV": 2.05}, "ground_state": {"method": "r²SCAN", "program": "dft", "energy_above_hull_meV_per_atom": 0, "band_gap_eV": 1.11, "band_gap_with_spin_orbit_eV": 1.11, "magnetic_order": "none"}, "run_times": {"this_property": ["HSE06 single point with band energies (14 atoms, 48 k-points, bands at 5 k-points): 63 s on 32 vCPUs (Intel Xeon).", "HSE06 single point with band energies (14 atoms, 18 k-points, bands at 3 k-points): 27 s on 16 vCPUs (Intel Xeon).", "HSE06+SOC single point with band energies (14 atoms, 18 k-points, bands at 3 k-points): 16 min on 32 vCPUs (Intel Xeon).", "Together these used 9.3 vCPU-hours."]}}